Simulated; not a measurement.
{"film": "amorphous In–Ga oxide (In:Ga = 3:1)", "defect": "one added H", "series": "Added H atoms in amorphous In–Ga oxide (In:Ga = 3:1), from site to site", "method": "Plane-wave PAW DFT in our DFT code, at the one k-point (¼, ¼, ¼) and at the film's own fixed lattice. r²SCAN found the structures, with the middle of a smooth cutoff at 330 eV in the searches and then at 540 eV. HSE06, DD-PBE0 and HISS are single points at those structures, at 510 eV. DD-PBE0 has 1/ε∞ = 0.255 of exact exchange, by the film's calculated ε∞, and HISS is a double range-separated hybrid. An even number of electrons was relaxed without spin, and then tested for a lower magnetic state in r²SCAN, but in the hybrids only at saddles with a narrow gap. \"HSE06, relaxed\" is no single point, but has each structure converged again in HSE06. At each charge DFT relaxed starting structures about the site, and for a full shell that stayed there a learned potential proposed more. The lowest form at the site was taken, which needn't be the lowest in the cell. Where hops were searched, it then settled, step by step, into any lower minimum that it reaches with its electrons kept, either over less than 0.2 eV or, if that minimum is no hop away, by a way no higher than its lowest hop. Values are for the settled form unless they say otherwise. H was searched throughout one sphere, of radius 3.5 Å about an O, so its forms lie at different places. At +1 it's a hydroxyl. At −1 it was searched as H⁻ on metal, and separately as a hydroxyl beside two electrons that metals trap within 4.2 Å of the H, and a level takes the lower of those in each method unless it says otherwise. That second search mostly began by drawing two metals together as the O between them made way. It had no learned potential, hops or settling, so how fast its form arises is unknown, and charge 0 wasn't started from it. A formation energy has the Fermi level at the conduction edge, counts O from ½O₂ and H from ½H₂ at rest, and has Kumagai and Oba's correction for a charge's images. A level (q/q′) is the Fermi level at which those charges tie. Levels are counted from the same method's conduction edge in the perfect cell, with its atoms at rest, so a negative one is in the gap and a positive one in the band. That edge is at Γ, from a 2×2×2 mesh. Electrons that spread over more than a quarter of the atoms are the band's, and give no value. Atoms' shares and charges, lengths and harmonic wavenumbers are r²SCAN's. A free energy adds the ideal gas and three modes for each atom that comes or goes, and no other change in the film's vibrations or edges. To see whether the glass itself had relaxed, each full shell's form was undone, with any missing O put back in the best of up to 25 holes. A form one hop away wasn't, and may include such a gain. It's the end of one of the lowest few hops, and others may end lower. In, Ga and Zn count as bonded to O within 2.65, 2.35 and 2.5 Å, and to H within 2.45, 2.2 and 2.25. A bond to O is broken or made if it passes that by 0.15 Å on both sides. Coordinates are in Å from the O, the vacant site, the H or the middle of two H.", "film's_making": "The film is modelled by 8 cubic, periodic and stoichiometric cells of 180 atoms, with no surface and no hydrogen of their own. A learned potential cooled each from a melt, at 10 K/ps from 1,900 to 700 K, at no pressure. r²SCAN relaxed the cells to zero pressure, though a cube keeps a shear stress of about 1 GPa, and aged them: it put a vacancy (neutral, and +2) or a proton at each O, or a hydride beside each metal atom, relaxed, undid that and relaxed again, and kept any form that was over 0.04 eV lower with no O–O or metal–metal bond. A wider search can still find lower ones. A sputtered or ALD film isn't made so, and its structure may differ.", "known_errors": "At 34 sites r²SCAN's search was repeated with twice the effort and another seed. Of their 60 forms, 49 kept their energy within 0.05 eV. Seven came out lower, by up to 0.4 eV (about 30% of r²SCAN's gap), and four higher, by up to 0.75. Forms in five compositions were relaxed again in cells eight times as large, in r²SCAN at the lower cutoff and with no new search. Some bare vacancies then gave their electrons to the band, and fell by 0.4 to 1.5 eV (30% of r²SCAN's gap or more), so the small cell can hold forms that a film wouldn't. They were all three neutral ones whose filled level lay within 0.3 eV of the conduction edge, three of 13 from there to 0.7, and seven of nine at +1 within 0.6, but none of 13 deeper forms. With electrons kept at the defect, 39 levels moved by 0.05 eV (root mean square; 4% of that gap), and 81 formation energies by 0.06, but 20 others, in which more than five atoms move over 0.5 Å, by 0.18 (15%). At the same structures, 16 r²SCAN levels differed in VASP by 0.04 eV, and 40 formation energies by 0.07 (root mean squares; 3 and 5% of the gap). From each method's conduction edge, 29 levels lay on average 0.57 eV higher in r²SCAN than in the RPA with G₀W₀'s edge, and 0.40 higher in HSE06 (19 and 14% of G₀W₀'s gap). DD-PBE0's and HISS's differed from the RPA's by 2 and 5% of it (root mean squares), though their gaps are 17% wider. Those tests were made before the hydroxyl was searched at −1. With about twice the starts its energy stayed within 0.05 eV at 17 of 24 sites, fell at six, by up to 0.3 eV (about 25% of r²SCAN's gap), and rose at one, by 0.4. A site then also starts from the whole cell's other minima, which lowered about one in eight, by a median of 0.3 eV and up to 1.2. Others may be missed by as much. In cells eight times as large, 20 forms with two electrons trapped beside one H were relaxed again too. Five of the nine whose filled level lay over r²SCAN's conduction edge or within 0.3 eV of it gave them to the band, but none of 11 deeper ones. With their electrons kept, their levels moved by 0.05 eV (root mean square; 3% of r²SCAN's gap). With the hydroxyl, 13 r²SCAN levels differed in VASP by 0.02 eV (2% of the gap), and 11 lay on average 0.57 eV over the RPA's, HSE06's 0.36 over, DD-PBE0's 0.04 under and HISS's 0.06 over (19, 12, 1 and 2% of G₀W₀'s gap). The correction for images puts its whole charge at the H, which by a model of two point charges lowers its level by about 0.02 eV.", "lab_check": "We found no measured thermodynamic level or formation energy of this defect in an amorphous film, so those and their trends with composition are unchecked. r²SCAN and HSE06 make H a shallow donor in crystalline ZnO, In₂O₃ and β-Ga₂O₃, as H or muonium is observed to be, while DD-PBE0 and HISS put its (+1/−1) level 0.3 eV under β-Ga₂O₃'s conduction edge. In dense amorphous InGaZnO₄ each method makes the lowest H⁺ stabler than the lowest H⁻ up to the conduction edge, in all eight cells, and in HSE06 no neutral atom was stable at any of 58 sites, as measured carriers and muons imply. A hydroxyl beside two trapped electrons, which was searched after that check, is stabler than the cell's lowest H⁺ at the edge in one of them in DD-PBE0 and HISS, and in none in r²SCAN or HSE06. With no bar set, H⁻'s filled level there (at the 50 or so sites where it stood out from the valence band) was on average 27% shallower in HSE06 than a measured state that grows with H but may be OH's, and 3 to 6% deeper in HISS and DD-PBE0. Five of hydrogen's harmonic wavenumbers in crystalline ZnO and In₂O₃ were 5.3% from measured ones in r²SCAN (root mean square, with the stretches' anharmonicity taken out), which just misses our bar of 5%. HSE06's gap of amorphous InGaZnO₄ is 21% under measured ones, and DD-PBE0's and HISS's are 8 to 9% over.", "cell": {"atoms": "In54 Ga18 O108", "side_Å": 13.28, "film's_density_g/cm³": 6.51}, "site": "cell 6, site 169, an O that was chosen at random, apart from its cell's others", "cell's_gap_eV": {"r²SCAN": 1.39, "HSE06": 2.37, "DD-PBE0": 3.1, "HISS": 3.29, "HSE06, relaxed": 2.41}, "calculated_static_permittivity_in_the_correction": 15.0, "charges": [{"charge": "+1", "starting_structures": "58, of which 10 went to another place or bonding", "hydrogen_is": "a hydroxyl", "hydrogen": [{"nearest_O_Å": 0.981, "next_O_Å": 1.97, "between_those_O_Å": 2.89, "nearest_O's_metals": "In at 2.29 Å (6 O), In at 2.40 Å (6 O), In at 2.44 Å (6 O)", "Bader_charge_e": 0.59}], "from_the_chosen_site_Å": 1.05, "film's_change": {"furthest_move": "O by 0.76 Å", "move_over_0.5_Å": "1 O and 1 In", "bonds_broken": "1 In–O and 1 Ga–O", "bonds_made": "2 In–O"}, "atoms_within_3.5_Å_xyz": "H 0.00 0.00 0.00; O 0.69 -0.58 -0.38; O -1.24 0.61 1.40; In 0.69 0.66 2.36; In -0.60 -2.34 -1.09; O -2.54 -1.07 -0.75; In 1.08 0.19 -2.66; O -0.71 1.35 -2.47; O 1.30 2.29 1.25; In 3.03 -0.97 -0.06; O -0.69 -3.05 0.92; O -0.45 -1.38 -3.01; In -2.92 -0.82 1.42; O 0.93 -1.30 3.00; In -2.02 2.56 1.09; Ga 0.83 -2.78 1.90; In -2.41 0.16 -2.52; O 1.88 2.11 -2.06", "H's_wavenumbers_cm⁻¹": [3441, 1021, 737], "formation_energy_eV": {"r²SCAN": -0.91, "HSE06": -0.78, "DD-PBE0": -0.46, "HISS": -0.46, "HSE06, relaxed": -0.74}, "of_which_the_images'_correction_in_r²SCAN_eV": 0.08, "to_add_for_a_free_energy_eV": {"for its H, against 0.05 bar of H₂": {"100 °C": 0.44}}}, {"charge": "0", "searched_without": "any start from the hydroxyl beside trapped electrons, which with one electron may be a form too, and the lowest", "starting_structures": "2, of which 2 gave electrons to the conduction band", "no_form": "r²SCAN found none here, and the hybrids weren't tried."}, {"charge": "−1", "searched_as": "H⁻ on metal", "starting_structures": "45, of which 2 went to another place or bonding and 15 gave electrons to the conduction band", "hydrogen_is": "H on metal", "hydrogen": [{"nearest_O_Å": 2.441, "its_metals": "In at 1.84 Å (5 O), In at 2.06 Å (5 O)", "Bader_charge_e": -0.44}], "from_the_chosen_site_Å": 2.72, "film's_change": {"furthest_move": "O by 1.62 Å", "move_over_0.5_Å": "4 O and 1 In", "bonds_broken": "4 In–O", "bonds_made": "4 In–O"}, "atoms_within_3.5_Å_xyz": "H 0.00 0.00 0.00; In 1.33 -1.28 0.00; In -0.95 1.24 -1.34; O -2.39 0.34 0.33; O -1.32 -0.65 -2.32; In -2.16 -1.63 -0.55; O 0.93 2.21 -1.44; O 0.15 1.66 2.26; O 1.71 -0.63 -2.14; O 2.64 0.35 0.91; In -1.49 0.35 2.41; O -0.46 -2.81 -0.27; O 1.22 -2.21 1.92; O -1.75 -1.73 2.24; In 2.82 1.15 -1.68", "H's_wavenumbers_cm⁻¹": [1434, 772, 712], "highest_filled_Kohn–Sham_level_with_over_8%_on_H,_where_near_or_over_the_valence_edge_eV": {"r²SCAN": -1.32, "HSE06": -2.12, "DD-PBE0": -2.85, "HISS": -2.94, "HSE06, relaxed": -2.14}, "formation_energy_eV": {"r²SCAN": 1.49, "HSE06": 1.38, "DD-PBE0": 1.06, "HISS": 0.99, "HSE06, relaxed": 1.31}, "of_which_the_images'_correction_in_r²SCAN_eV": 0.06, "to_add_for_a_free_energy_eV": {"for its H, against 0.05 bar of H₂": {"100 °C": 0.3}}}, {"charge": "−1", "searched_as": "a hydroxyl beside two trapped electrons", "starting_structures": "99, of which 13 went to another place or bonding, 72 gave electrons to the conduction band and 2 trapped their charge elsewhere in the film", "hydrogen_is": "a hydroxyl", "hydrogen": [{"nearest_O_Å": 1.028, "next_O_Å": 1.59, "between_those_O_Å": 2.62, "nearest_O's_metals": "In at 2.15 Å (3 O), In at 2.20 Å (6 O)", "Bader_charge_e": 0.62}], "trapped_electrons": {"of_the_highest_filled_level": "In with 3 O has 25% (and gains 0.91 e), In with 5 O has 7% (and gains 0.16 e)", "closest_of_those_metals": "In–In at 3.07 Å, against 5.19 in the perfect film"}, "from_the_chosen_site_Å": 2.72, "film's_change": {"furthest_move": "In by 2.09 Å", "move_over_0.5_Å": "3 In and 5 O", "bonds_broken": "9 In–O and 1 Ga–O", "bonds_made": "6 In–O"}, "atoms_within_3.5_Å_xyz": "H 0.00 0.00 0.00; O -0.50 -0.69 0.57; O 0.73 1.01 -0.99; In -2.55 -0.03 0.47; In 0.86 -2.41 0.51; O 1.33 -1.78 -1.53; In 2.53 0.03 -1.33; O 2.27 -1.16 1.93; In 1.37 2.89 -0.46; O -1.85 -1.96 -1.92; O -0.10 0.37 3.33; O -0.12 3.26 0.90; O -1.03 0.46 -3.28; In -0.13 -1.56 -3.11", "H's_wavenumbers_cm⁻¹": [2520, 1321, 927], "trapped_electrons'_Kohn–Sham_level_eV": {"r²SCAN": -0.61, "HSE06": -1.16, "DD-PBE0": -1.85, "HISS": -1.7, "HSE06, relaxed": -1.23}, "formation_energy_eV": {"r²SCAN": 2.19, "HSE06": 2.01, "DD-PBE0": 1.71, "HISS": 1.91, "HSE06, relaxed": 1.93}, "of_which_the_images'_correction_in_r²SCAN_eV": 0.04, "relaxed_at_+1,_in_r²SCAN_at_the_lower_cutoff": {"over_the_form_given_at_+1_eV": 0.13, "film's_furthest_atom_from_its_first_place_Å": 0.61}}], "level_(+1/−1)_from_the_conduction_edge_eV": {"r²SCAN": 1.2, "HSE06": 1.08, "DD-PBE0": 0.76, "HISS": 0.73, "HSE06, relaxed": 1.03}, "that_level_with_each_form_at_−1_eV": {"searched as H⁻ on metal": {"r²SCAN": 1.2, "HSE06": 1.08, "DD-PBE0": 0.76, "HISS": 0.73, "HSE06, relaxed": 1.03}, "searched as a hydroxyl beside two trapped electrons": {"r²SCAN": 1.55, "HSE06": 1.39, "DD-PBE0": 1.08, "HISS": 1.18, "HSE06, relaxed": 1.33}}, "stable_charge_at_the_conduction_edge,_before_any_hop": {"r²SCAN": "+1", "HSE06": "+1", "DD-PBE0": "+1", "HISS": "+1", "HSE06, relaxed": "+1"}, "those_methods_agree_on_it": true, "note_on_the_runs": "A run of rough relaxations has up to four, with the time of all and the steps of the longest.", "run_times": ["rough r²SCAN relaxations of a search, in our DFT code, 32 runs (180 to 181 atoms): 71 to 792 s each on 8 vCPUs (AMD EPYC).", "relaxations with a learned potential, and not DFT, 2 runs (181 atoms): 8 s each on one shared H100.", "r²SCAN relaxation and single point, in our DFT code, 4 runs (180 to 181 atoms): 213 to 327 s each on 8 vCPUs (AMD EPYC).", "single points in HSE06, DD-PBE0, HISS, with the search for lower states, in our DFT code, 3 runs (180 to 181 atoms): 37 to 42 s each on one H200.", "HSE06 relaxation and single point, in our DFT code, 3 runs (180 to 181 atoms): 20 to 22 s each on one H200.", "r²SCAN force constants by finite differences, in our DFT code, 3 runs (181 atoms): 329 to 620 s each on 8 vCPUs (AMD EPYC).", "the molecule H₂ in each method, in our DFT code (2 atoms): 44 s on one H200.", "rough r²SCAN relaxations of a search, in our DFT code, 27 runs (180 to 181 atoms): 261 to 2,822 s each on 4 vCPUs (AMD EPYC, Intel Xeon).", "single points in HSE06, DD-PBE0, HISS, with the search for lower states, in our DFT code (181 atoms): 57 s on one H100.", "HSE06 relaxation and single point, in our DFT code (181 atoms): 40 s on one H100.", "single points in r²SCAN, HSE06, DD-PBE0, HISS, with the search for lower states, in our DFT code (180 atoms): 144 s on one H200.", "single points in HSE06, with the search for lower states, in our DFT code (180 atoms): 40 s on one H200."]}